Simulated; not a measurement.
{"formula": "Co2Sn3", "space_group": "R-3c", "property": "relaxed structure and formation energy", "method": {"name": "r²SCAN", "program": "dft", "known_error": "On magnetic metals in our tests, it missed measured formation enthalpies by 0.08 eV per atom and volumes by 2% on average. Its competing phases and elements may have used any of our builds. Put on one zero, their energies agreed within 0.13 meV per atom in nine of ten, but about one magnetic run in fifty ended in another state."}, "notes": ["A learned potential took the relaxation's first steps, and DFT finished it. No distortion of lower symmetry was looked for, except any that an order of spins or orbitals brings, so the crystal may be unstable against one.", "The values with spin–orbit coupling rest on a further run, with no atom moved and the spins started along c. All the others leave it out.", "The hull is built from a list of measured and predicted phases of these elements, in the same method. Most of those were relaxed by a learned potential and then loosely by DFT, which in a few left the potential's cell as it was.", "In our tests the cohesive energies of 22 transition metals missed by 0.4 eV per atom on average, and a compound carries its elements' errors in proportion.", "The states at the Fermi level are averaged over about 0.1 eV.", "The formation energy is relative to ferromagnetic fcc Co (lower in r²SCAN than its usual form) and grey Sn.", "r²SCAN puts the magnetic metals Cr, Fe and Co too low in energy beside many of their compounds, so one that has been made can seem unstable, most of all where that element is among its competing phases. In our tests, the formation energies of CoSb, Co₂P, Zr₂Co, HfCo₂, FeGe, FeSi and Cr₃Si lay about 0.1 to 0.2 eV per atom above measured ones, but those of Pt's alloys with Cr or Fe (CrPt₃, FePt, FePt₃ and Fe₃Pt) lay about as far below. r²SCAN puts grey tin, the reference for Sn, about 0.1 eV per atom too far below white tin, the metal (against the real difference in Mehl et al., arXiv:2010.07168). So a metal's formation energy can be about 0.1 eV too high for each Sn atom, as our fit to measured intermetallics also finds, with a wide scatter. That changes its energy above the hull only where elemental Sn is a competing phase.", "r²SCAN can give a metal moments that are too large, or that the real one lacks, and can choose the wrong order."], "caution": "Some of these results are doubtful; see the notes after them.", "values": {"formation_energy_eV_per_atom": 0.152, "energy_above_hull_meV_per_atom": 152, "cohesive_energy_eV_per_atom": 3.69, "band_gap_eV": 0.0, "states_at_fermi_level_per_eV_per_atom": 0.4, "unenhanced_sommerfeld_coefficient_mJ_per_K2_per_mol_of_atoms": 0.94, "density_g_per_cm3": 8.12, "volume_Å3_per_atom": 19.39, "magnetic_order": "ferromagnetic", "kind_of_order_is_decided_in_this_method": true, "net_moment_μB_per_formula_unit": 1.65, "formation_energy_with_spin_orbit_eV_per_atom": 0.153, "band_gap_with_spin_orbit_eV": 0.0, "states_at_fermi_level_with_spin_orbit_per_eV_per_atom": 0.42, "dimensions_of_bonding": 3, "is_polar": false, "nearest_neighbours_Å": {"Co–Sn": 2.53}, "neighbours": {"Co": "6 Sn (3 at 2.53 and 3 at 2.58 Å) and 1 Co at 2.79 Å", "Sn": "4 Co (2 at 2.53 and 2 at 2.58 Å)"}, "shortest_distances_of_other_pairs_Å": {"Sn–Sn": 3.47}, "lowest_mixture_of_other_formulas": [{"formula": "Sn", "share_of_atoms": 0.6}, {"formula": "Co", "share_of_atoms": 0.4}], "energy_above_that_mixture_meV_per_atom": 152}, "structure": {"cell": {"a": 6.174, "c": 17.615}, "sites": [["Co", "12c", 0, 0, 0.1709], ["Sn", "18e", 0.3523, 0, 0.25]], "relaxed_in": "r²SCAN", "before_relaxation": {"source": "a calculated one from the Open Quantum Materials Database", "space_group": "R-3c", "cell": {"a": 6.191, "c": 17.645}, "sites": [["Co", "12c", 0, 0, 0.172], ["Sn", "18e", 0.3517, 0, 0.25]]}}, "notes_on_the_results": {"notes": ["In a separate calculation of its elastic constants at 0 K, a strain lowered the structure's energy, so it came out mechanically unstable. These values are for it undistorted.", "Another structure of this formula, one from Alexandria in space group C2/c, lies 13 meV per atom below the crystal. That structure has a formation energy of 0.139 eV per atom and 18.9 Å³ per atom, and is listed with 10 atoms in its primitive cell. On its own mesh of k-points, that structure's gap is zero in r²SCAN."]}, "run_times": {"relaxation_and_ground_state": ["The learned potential PET-OMat, first guess at the structure, which DFT may not use (10 atoms): 11 s on 4 vCPUs (AMD EPYC).", "r²SCAN single point, 7 runs: from 12 s (10 atoms, 245 k-points, light settings) to 63 s (20 atoms, 24 k-points, spin-polarised) on 4 vCPUs (AMD EPYC), summing to 3.1 min.", "r²SCAN single point, 13 runs (spin-polarised): from 9 s (10 atoms, 400 k-points, light settings) to 65 s (20 atoms, 224 k-points) on 16 vCPUs (AMD EPYC), summing to 6.5 min.", "r²SCAN relaxation, 5 runs (spin-polarised): from 15 s (10 atoms, 6×6×6 k-mesh, 5 steps) to 1.8 min (20 atoms, 96 k-points, 8 steps) on 16 vCPUs (AMD EPYC), summing to 4.1 min.", "r²SCAN single point (10 atoms, 245 k-points, spin-polarised, light settings): 18 s on 16 vCPUs (AMD EPYC).", "r²SCAN single point with band energies, 2 runs (10 atoms, 8×8×8 k-mesh, spin-polarised): 14 s (bands at 3 k-points) and 21 s (bands at 162 k-points) on 16 vCPUs (AMD EPYC).", "r²SCAN single point with density of states (10 atoms, 100 k-points, 800-point k-mesh for the density of states, spin-polarised): 21 s on 16 vCPUs (AMD EPYC).", "r²SCAN+SOC single point with density of states (10 atoms, 100 k-points, 800-point k-mesh for the density of states): 26 s on 16 vCPUs (AMD EPYC).", "Together these used 3.5 vCPU-hours."]}}